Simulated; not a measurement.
{"formula": "BaAg2GeSe2S2", "space_group": "C2", "property": "orbital make-up of the electronic states", "method": {"name": "r²SCAN+rVV10, with Löwdin's projections of the states", "program": "our DFT code", "known_error": "In our tests on 61 crystals, our DFT code and VASP agreed within 0.05 eV on a centre and 1 point on a share nine times in ten, but another choice of orbitals often changes a share by 10 to 60% of itself, and typically moves a centre by 0.1 eV, or by 0.3 for an early metal's d and 0.7 for a metal's p."}, "notes": ["Our DFT code projects the states on free atoms' orbitals, made orthogonal by Löwdin's method, and our own script averages over energy, so counts and shares are approximate.", "A shell's centre is the mean energy of the middle 80% of its filled states, over all its element's atoms, and its marks are the means around their 10% and 90% points. Its count includes its share of the bonds, so a formally empty shell has one too.", "Energies are from the valence-band top, and states are counted down to −12 eV, or −17 for Ba 5p, Ge 4s, Ge 4p, Se 4p and S 3p. A shell may have gaps between its marks, so its centre is a mean and needn't be a level. Weight in a distant band can pull a mark far out, and the centre too.", "The shares of the highest filled and the lowest empty state are means over any states that are degenerate with them. Those within 0.3 eV can differ, since a flatter band nearby can outweigh that state.", "The rest of the states lies in shells that aren't named, such as most elements' outer s, or in no orbital, as between the atoms. At the lowest empty state it is so large that the named shells are a poor description. Most metals' empty p shells aren't projected on, so their neighbours' counts and shares take in part of that weight.", "The empty d shell of Ba is projected on for the shares, and not for the counts.", "The d shell of Ba is wide enough to take in part of the neighbours' states, so its weight in the filled states can be too high.", "These states are calculated without spin–orbit coupling, which would split Ba 5p and Se 4p.", "The remaining notes are on the crystal's structure and ground state.", "r²SCAN+rVV10 puts Cu's and Ag's filled d levels too high, so such a compound's gap is typically 0.6 to 1.1 eV too narrow, and can close."], "values": {"filled_shells": {"Ag 4d": {"electrons_per_atom": 9.8, "centre_eV": -4.3, "lower_mark_eV": -5.4, "upper_mark_eV": -2.7}, "Ba 5p": {"electrons_per_atom": 6.0, "centre_eV": -13.6, "lower_mark_eV": -14.3, "upper_mark_eV": -13.1}, "Ge 4s": {"electrons_per_atom": 1.2, "centre_eV": -11.07, "lower_mark_eV": -15.3, "upper_mark_eV": -7.8}, "Ge 4p": {"electrons_per_atom": 2.2, "centre_eV": null, "lower_mark_eV": null, "upper_mark_eV": -3.4}, "Se 4p": {"electrons_per_atom": 4.8, "centre_eV": -3.43, "lower_mark_eV": -6.2, "upper_mark_eV": -1.6}, "S 3p": {"electrons_per_atom": 4.9, "centre_eV": -3.83, "lower_mark_eV": -6.5, "upper_mark_eV": -1.8}}, "shares_within_0.3_eV_of_the_valence_band_top_percent": {"Se 4p": 40, "S 3p": 29, "Ag 4d": 26, "Ge 4p": 1, "the rest": 5}, "shares_within_0.3_eV_of_the_conduction_band_bottom_percent": {"Ge 4s": 22, "Ba 5d": 19, "Se 4p": 16, "S 3p": 14, "Ag 4d": 3, "Ge 4p": 1, "the rest": 25}, "shares_of_the_highest_filled_state_percent": {"Se 4p": 41, "S 3p": 30, "Ag 4d": 26, "the rest": 3}, "shares_of_the_lowest_empty_state_percent": {"Se 4p": 9, "Ge 4s": 8, "S 3p": 6, "Ag 4d": 4, "Ba 5d": 3, "the rest": 70}}, "structure": {"cell": {"a": 10.651, "b": 7.109, "c": 6.9, "beta": 130.51}, "sites": [["Ag", "4c", 0.1905, 0, 0.1749], ["Ba", "2a", 0, 0.4958, 0], ["Ge", "2b", 0, 0.0167, 0.5], ["Se", "4c", 0.1592, 0.8143, 0.4641], ["S", "4c", 0.16, 0.1948, 0.8474]], "relaxed_in": "r²SCAN+rVV10", "starting_structure": "a calculated one from the Open Quantum Materials Database"}, "ground_state": {"method": "r²SCAN+rVV10", "program": "our DFT code", "energy_above_hull_meV_per_atom": 4, "magnetic_order": "none"}, "notes_on_the_results": {"notes": ["Part of Ge 4p lies far down, among the s bands, which pull its lower mark down to −14.1 eV, and can pull its centre too, which comes out at −7.31 eV, so neither is given as a value.", "The highest energy at which Ba 5p holds most of the states is −12.87 eV, and the next band begins 3.90 eV above that."]}, "run_times": {"this_property": ["Our DFT code, r²SCAN+rVV10 single point with density of states, 2 runs (8 atoms, 6×6×6 k-mesh, 11×11×11 k-mesh for the density of states): 53 s each on 16 vCPUs (AMD EPYC).", "Of these, the runs added for the analysis of the shells (methods run: r²SCAN+rVV10) used 14 vCPU-minutes.", "Of these, the runs added for the analysis of the band edges (methods run: r²SCAN+rVV10) used 14 vCPU-minutes.", "A calculation may also rest on runs that weren't added for it."]}}